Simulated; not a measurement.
{"material": "YIn on c-BN(001)", "family": "contacts to nitride semiconductors", "design": {"semiconductor": "c-BN", "face": "(001)", "contact": "YIn"}, "name": "YIn on c-BN(001)", "semiconductor": "c-BN", "semiconductor_face": "(001)", "contact": "YIn", "contact_structure": "relaxed from COD 1539397", "contact_space_group": "Pm-3m", "spin": "none, so any magnetic order is left out", "terminating_element": null, "segregated_element": null, "method": "Periodic cells of alternating semiconductor and contact, each with two interfaces and its own orientation of the contact, which takes the strain. The learned potential PET-MAD chose each cell's endings and arrangement. Our DFT code then relaxed all but the semiconductor's middle in r²SCAN (PAW, 480 eV). A barrier joins r²SCAN's Fermi level to the bulk's HSE06 band edges through the electrostatic potential in that middle, with spin–orbit coupling in the valence edge. It and the interface energy are means of the cell's two interfaces. The interface energy is against the bulk semiconductor and the strained contact, whose strain energy is the learned potential's, at the chemical potentials given, which are in the middle of any range that is left free, and against the pure element for any added atoms. That with no reservoir has each cell at the potentials that favour it least, of those that the two crystals allow. A relaxation has settled once its forces are under 0.12 eV/Å and the next step promises under 0.03 eV, or once they are under 0.35 eV/Å and two steps have gained under 0.03 eV.", "check_against_measurements": {"summary": "This method failed its comparison with measurements on such contacts. Against published electron barriers of 13 contacts on GaN and AlN, it was 1.16 eV off (root mean square), though studies of n-type and p-type layers differ by more than that among themselves. Within one study, the difference between two contacts was 1.00 eV off, which is worse than the 0.42 eV of predicting none. AlGaN₂, BN, most compounds and interface energies are unchecked. That comparison came before the search was made to favour stoichiometric faces, and a rerun of most of its cases was still worse than predicting none. The calculated gaps of GaN and AlN are 3.15 and 5.61 eV, against a measured 3.43 (Liu et al., MRS Proceedings) and 6.02 (Physical Review B 82, 075208, 2010). So these values are this method's, and aren't known to be a real contact's.", "properties": {}}, "notes": ["every interface is clean and at 0 K; the search lets the outer 3 to 4 Å of each crystal mix, which for a reactive metal can take up most or all of the contact, as that may be only 11 Å thick", "the search is short and can miss the lowest arrangement, and the barriers have no image lowering or band bending", "the k-mesh is shifted to leave out the zone's centre, so states at a band's very edge aren't sampled; a negative barrier means that the Fermi level lies in the band, and its size is rough", "VASP supplied the band edges' small steps from the k-mesh to the true extrema, and the spin–orbit shift", "in choosing the cells, any more or less N than a stoichiometric face has was priced at whichever end of the semiconductor's range of chemical potentials favours it least"], "caution": "Some of these results are doubtful; see the notes after them.", "electron_barrier_eV": 3.3, "hole_barrier_eV": 2.49, "hse06_band_gap_eV": 5.78, "interface_energy_J_per_m2": 2.3, "interface_energy_with_no_reservoir_J_per_m2": 3.1, "values_are": "means over the cells", "cells_without_a_result": 0, "barrier_standard_error_eV": 0.19, "barrier_standard_error_is": "from the 0.27 eV by which such a contact's cells usually scatter", "chemical_potentials_against_the_elements_eV": {"B": -1.32, "N": -1.32, "Y": -0.62, "In": -0.62}, "cells": [{"contact_face": "(100)", "contact_strains_percent": [-3.8, -3.8], "area_angstrom2": 26.1, "formula": "B36In6N38Y8", "electron_barrier_eV": 3.17, "hole_barrier_eV": 2.61, "interface_energy_J_per_m2": 2.07, "k_mesh": [6, 6, 1], "largest_force_eV_per_angstrom": 0.32, "relaxation_settled": true, "thickest_mixed_layer_angstrom": 0.0, "contact_atoms": 14, "contact_atoms_over_3.6_angstrom_from_the_semiconductors": 10, "structure_from_the_learned_potential": {"lattice_angstrom": [[5.11, 0.0, 0.0], [0.0, 5.11, 0.0], [1.292, -1.271, 32.032]], "species": ["In", "In", "Y", "Y", "N", "N", "N", "B", "B", "B", "B", "N", "N", "N", "N", "B", "B", "B", "B", "N", "N", "N", "N", "B", "B", "B", "B", "N", "N", "N", "N", "B", "B", "B", "B", "N", "N", "N", "N", "B", "B", "B", "B", "N", "N", "N", "N", "B", "B", "B", "B", "N", "N", "N", "N", "B", "B", "B", "B", "N", "N", "N", "N", "B", "B", "B", "B", "N", "N", "N", "N", "B", "B", "B", "B", "N", "N", "N", "Y", "Y", "In", "In", "Y", "Y", "In", "In", "Y", "Y"], "cartesian_positions_angstrom": [[2.556, 3.88, -11.776], [5.067, 1.256, -11.776], [2.466, 1.363, -9.622], [0.049, 3.771, -9.604], [3.827, 2.554, -8.169], [1.271, 2.56, -8.143], [1.279, 0.002, -8.088], [2.548, 2.6, -7.332], [-0.0, 2.511, -7.331], [2.298, 5.107, -7.062], [0.263, 0.004, -7.057], [2.567, 1.275, -6.326], [5.097, 3.836, -6.325], [5.095, 1.269, -6.323], [2.57, 3.841, -6.323], [3.828, 1.271, -5.409], [3.838, 3.839, -5.408], [1.275, 3.822, -5.389], [1.283, 1.289, -5.389], [3.832, 2.554, -4.52], [1.278, 2.555, -4.513], [1.277, 5.11, -4.511], [3.832, -0.001, -4.509], [2.562, 2.556, -3.603], [2.559, 0.0, -3.601], [5.105, 2.555, -3.604], [5.107, 0.001, -3.601], [2.555, 3.832, -2.71], [2.555, 1.278, -2.71], [5.11, 3.832, -2.71], [5.11, 1.278, -2.71], [3.832, 1.278, -1.807], [3.832, 3.832, -1.807], [1.278, 1.278, -1.807], [1.278, 3.832, -1.807], [3.832, 2.555, -0.903], [3.832, 5.11, -0.903], [1.278, 2.555, -0.903], [1.278, 5.11, -0.903], [0.0, 0.0, 0.0], [0.0, 2.555, 0.0], [2.555, 0.0, 0.0], [2.555, 2.555, 0.0], [0.0, 1.278, 0.903], [0.0, 3.832, 0.903], [2.555, 1.278, 0.903], [2.555, 3.832, 0.903], [1.278, 3.832, 1.807], [1.278, 1.278, 1.807], [3.832, 3.832, 1.807], [3.832, 1.278, 1.807], [1.278, 5.11, 2.71], [1.278, 2.555, 2.71], [3.832, 5.11, 2.71], [3.832, 2.555, 2.71], [2.556, 2.553, 3.601], [2.555, 0.005, 3.601], [0.0, 2.55, 3.604], [0.001, 0.007, 3.603], [2.555, 1.279, 4.507], [2.555, 3.833, 4.509], [5.11, 3.833, 4.513], [5.11, 1.278, 4.519], [1.267, 3.829, 5.388], [3.845, 3.836, 5.388], [3.826, 1.274, 5.407], [1.285, 1.284, 5.407], [1.287, 0.016, 6.32], [3.826, 2.541, 6.322], [3.83, 0.015, 6.323], [1.283, 2.544, 6.324], [2.552, 4.845, 7.054], [2.561, 2.814, 7.063], [0.046, 0.001, 7.333], [5.069, 2.562, 7.334], [2.554, 3.833, 8.087], [5.109, 3.838, 8.143], [0.003, 1.282, 8.17], [3.901, 5.057, 9.613], [1.191, 2.644, 9.631], [1.307, 0.045, 11.773], [3.786, 2.544, 11.774], [3.836, 0.01, 13.907], [1.266, 2.572, 13.909], [1.276, 0.015, 16.016], [3.825, 2.572, 16.016], [3.829, 0.022, 18.123], [1.278, 2.563, 18.125]]}, "structure_relaxed_in_r2scan": {"lattice_angstrom": [[5.11, 0.0, 0.0], [0.0, 5.11, 0.0], [1.277, -1.262, 32.19]], "species": ["In", "In", "Y", "Y", "N", "N", "N", "B", "B", "B", "B", "N", "N", "N", "N", "B", "B", "B", "B", "N", "N", "N", "N", "B", "B", "B", "B", "N", "N", "N", "N", "B", "B", "B", "B", "N", "N", "N", "N", "B", "B", "B", "B", "N", "N", "N", "N", "B", "B", "B", "B", "N", "N", "N", "N", "B", "B", "B", "B", "N", "N", "N", "N", "B", "B", "B", "B", "N", "N", "N", "N", "B", "B", "B", "B", "N", "N", "N", "Y", "Y", "In", "In", "Y", "Y", "In", "In", "Y", "Y"], "cartesian_positions_angstrom": [[2.595, 3.867, -11.838], [5.072, 1.235, -11.838], [2.483, 1.344, -9.597], [0.08, 3.755, -9.602], [3.834, 2.55, -8.177], [1.277, 2.552, -8.147], [1.272, 0.006, -8.15], [2.555, 2.607, -7.334], [0.002, 2.502, -7.331], [2.312, 5.114, -7.108], [0.225, 0.004, -7.119], [2.563, 1.28, -6.329], [5.104, 3.84, -6.337], [5.101, 1.258, -6.332], [2.558, 3.852, -6.335], [3.829, 1.271, -5.432], [3.835, 3.846, -5.439], [1.273, 3.82, -5.416], [1.28, 1.291, -5.417], [3.835, 2.561, -4.525], [1.286, 2.556, -4.519], [1.274, 5.111, -4.521], [3.833, 0.001, -4.507], [2.562, 2.555, -3.612], [2.549, -0.0, -3.613], [5.112, 2.555, -3.616], [5.114, 0.0, -3.61], [2.555, 3.832, -2.71], [2.555, 1.278, -2.71], [5.11, 3.832, -2.71], [5.11, 1.278, -2.71], [3.832, 1.278, -1.807], [3.832, 3.832, -1.807], [1.278, 1.278, -1.807], [1.278, 3.832, -1.807], [3.832, 2.555, -0.903], [3.832, 5.11, -0.903], [1.278, 2.555, -0.903], [1.278, 5.11, -0.903], [0.0, 0.0, 0.0], [0.0, 2.555, 0.0], [2.555, 0.0, 0.0], [2.555, 2.555, 0.0], [0.0, 1.278, 0.903], [0.0, 3.832, 0.903], [2.555, 1.278, 0.903], [2.555, 3.832, 0.903], [1.278, 3.832, 1.807], [1.278, 1.278, 1.807], [3.832, 3.832, 1.807], [3.832, 1.278, 1.807], [1.278, 5.11, 2.71], [1.278, 2.555, 2.71], [3.832, 5.11, 2.71], [3.832, 2.555, 2.71], [2.555, 2.556, 3.61], [2.555, 0.009, 3.611], [0.0, 2.555, 3.618], [-0.0, 0.014, 3.612], [2.554, 1.284, 4.516], [2.553, 3.836, 4.503], [5.108, 3.843, 4.513], [5.108, 1.28, 4.533], [1.267, 3.835, 5.404], [3.84, 3.85, 5.404], [3.822, 1.285, 5.443], [1.286, 1.289, 5.441], [1.284, 0.006, 6.331], [3.814, 2.57, 6.33], [3.826, 0.01, 6.334], [1.282, 2.563, 6.33], [2.546, 4.892, 7.111], [2.556, 2.807, 7.11], [0.046, 0.011, 7.334], [5.059, 2.564, 7.329], [2.546, 3.849, 8.147], [5.108, 3.842, 8.143], [-0.001, 1.289, 8.178], [3.906, 5.041, 9.601], [1.206, 2.638, 9.597], [1.317, 0.049, 11.834], [3.794, 2.525, 11.834], [3.841, 0.008, 13.96], [1.268, 2.569, 13.958], [1.281, 0.008, 16.092], [3.828, 2.571, 16.092], [3.829, 0.021, 18.227], [1.28, 2.558, 18.225]]}}, {"contact_face": "(110)", "contact_strains_percent": [2.1, -3.8], "area_angstrom2": 39.2, "formula": "B56In11N57Y12", "electron_barrier_eV": 3.42, "hole_barrier_eV": 2.36, "interface_energy_J_per_m2": 2.54, "k_mesh": [6, 4, 1], "largest_force_eV_per_angstrom": 0.178, "relaxation_settled": false, "thickest_mixed_layer_angstrom": 0.3, "contact_atoms": 23, "contact_atoms_over_3.6_angstrom_from_the_semiconductors": 15, "structure_from_the_learned_potential": {"lattice_angstrom": [[5.11, 0.0, 0.0], [0.0, 7.665, 0.0], [0.093, -1.546, 33.688]], "species": ["Y", "In", "In", "Y", "In", "Y", "N", "Y", "N", "N", "B", "B", "B", "B", "B", "N", "N", "N", "N", "N", "N", "B", "B", "B", "B", "B", "B", "N", "N", "N", "N", "N", "N", "B", "B", "B", "B", "B", "B", "N", "N", "N", "N", "N", "N", "B", "B", "B", "B", "B", "B", "N", "N", "N", "N", "N", "N", "B", "B", "B", "B", "B", "B", "N", "N", "N", "N", "N", "N", "B", "B", "B", "B", "B", "B", "N", "N", "N", "N", "N", "N", "B", "B", "B", "B", "B", "B", "N", "N", "N", "N", "N", "N", "B", "B", "B", "B", "B", "B", "N", "N", "N", "N", "N", "N", "B", "B", "B", "B", "B", "B", "N", "N", "N", "N", "N", "N", "B", "B", "B", "Y", "Y", "In", "In", "Y", "Y", "In", "In", "In", "In", "Y", "Y", "In", "In", "Y", "Y"], "cartesian_positions_angstrom": [[0.039, 3.189, -12.304], [2.585, 5.492, -12.023], [2.612, 1.029, -11.522], [0.021, 5.958, -9.912], [0.114, 1.89, -9.59], [2.622, 3.692, -9.416], [5.101, 0.033, -8.496], [2.549, 7.513, -8.235], [1.306, 5.208, -8.174], [3.813, 5.209, -8.168], [-0.0, 5.159, -7.332], [2.554, 5.148, -7.251], [5.102, 0.024, -7.103], [4.718, 2.574, -7.079], [2.95, 2.522, -6.957], [5.105, 3.854, -6.362], [2.536, 3.822, -6.35], [5.115, 6.406, -6.322], [5.1, 1.289, -6.308], [2.548, 1.308, -6.291], [2.556, 6.324, -6.273], [1.271, 3.822, -5.439], [1.304, 6.379, -5.411], [3.81, 6.383, -5.415], [1.293, 1.293, -5.407], [3.838, 3.859, -5.398], [3.811, 1.255, -5.367], [1.27, 5.097, -4.516], [1.28, 0.0, -4.513], [1.271, 2.564, -4.513], [3.839, 2.566, -4.51], [3.841, 5.108, -4.504], [3.83, 7.655, -4.501], [2.554, -0.004, -3.601], [2.552, 2.562, -3.607], [2.552, 5.11, -3.604], [5.113, -0.003, -3.603], [5.115, 2.561, -3.602], [5.117, 5.105, -3.6], [2.555, 1.278, -2.71], [2.555, 3.832, -2.71], [2.555, 6.387, -2.71], [5.11, 1.278, -2.71], [5.11, 3.832, -2.71], [5.11, 6.387, -2.71], [3.832, 6.387, -1.807], [3.832, 1.278, -1.807], [3.832, 3.832, -1.807], [1.278, 6.387, -1.807], [1.278, 1.278, -1.807], [1.278, 3.832, -1.807], [3.832, 7.665, -0.903], [3.832, 2.555, -0.903], [3.832, 5.11, -0.903], [1.278, 7.665, -0.903], [1.278, 2.555, -0.903], [1.278, 5.11, -0.903], [0.0, 5.11, 0.0], [0.0, 0.0, 0.0], [0.0, 2.555, 0.0], [2.555, 5.11, 0.0], [2.555, 0.0, 0.0], [2.555, 2.555, 0.0], [0.0, 6.387, 0.903], [0.0, 1.278, 0.903], [0.0, 3.832, 0.903], [2.555, 6.387, 0.903], [2.555, 1.278, 0.903], [2.555, 3.832, 0.903], [1.278, 3.832, 1.807], [1.278, 6.387, 1.807], [1.278, 1.278, 1.807], [3.832, 3.832, 1.807], [3.832, 6.387, 1.807], [3.832, 1.278, 1.807], [1.278, 5.11, 2.71], [1.278, 7.665, 2.71], [1.278, 2.555, 2.71], [3.832, 5.11, 2.71], [3.832, 7.665, 2.71], [3.832, 2.555, 2.71], [2.554, 2.562, 3.608], [2.552, 5.111, 3.608], [2.556, 0.003, 3.606], [0.002, 2.56, 3.61], [0.004, 5.113, 3.61], [0.0, 0.004, 3.609], [2.556, 3.836, 4.51], [5.114, 1.285, 4.511], [5.116, 3.836, 4.511], [5.115, 6.388, 4.511], [2.558, 1.285, 4.505], [2.554, 6.387, 4.506], [3.834, 1.282, 5.406], [1.285, 1.289, 5.407], [1.283, 6.383, 5.408], [3.833, 6.392, 5.405], [3.835, 3.836, 5.401], [1.284, 3.838, 5.42], [3.833, 0.004, 6.29], [1.283, 0.004, 6.29], [3.839, 2.576, 6.308], [3.833, 5.096, 6.31], [1.285, 5.107, 6.335], [1.286, 2.567, 6.332], [0.036, 7.671, 7.195], [2.524, 7.676, 7.206], [5.103, 5.122, 7.225], [5.106, 2.558, 7.227], [2.573, 5.126, 7.241], [2.576, 2.556, 7.238], [5.074, 1.276, 8.076], [5.073, 6.402, 8.075], [2.595, 6.404, 8.091], [2.594, 1.279, 8.095], [5.098, 3.842, 8.19], [2.602, 3.84, 8.218], [3.839, 0.895, 8.761], [3.839, 6.78, 8.768], [3.865, 3.841, 8.92], [1.254, 2.2, 9.656], [1.255, 5.488, 9.656], [3.644, 7.669, 11.15], [3.74, 3.83, 11.247], [2.48, 1.907, 13.514], [2.479, 5.753, 13.506], [5.048, 7.658, 13.83], [5.045, 3.833, 13.824], [2.838, 0.001, 16.28], [2.827, 3.886, 16.324], [0.25, 1.981, 16.36], [0.259, 5.691, 16.385], [0.136, -0.005, 18.845], [0.17, 4.038, 19.267], [2.719, 2.057, 18.956], [2.714, 5.978, 19.148]]}, "structure_relaxed_in_r2scan": {"lattice_angstrom": [[5.11, 0.0, 0.0], [0.0, 7.665, 0.0], [1.102, -1.668, 33.319]], "species": ["Y", "In", "In", "Y", "In", "Y", "N", "Y", "N", "N", "B", "B", "B", "B", "B", "N", "N", "N", "N", "N", "N", "B", "B", "B", "B", "B", "B", "N", "N", "N", "N", "N", "N", "B", "B", "B", "B", "B", "B", "N", "N", "N", "N", "N", "N", "B", "B", "B", "B", "B", "B", "N", "N", "N", "N", "N", "N", "B", "B", "B", "B", "B", "B", "N", "N", "N", "N", "N", "N", "B", "B", "B", "B", "B", "B", "N", "N", "N", "N", "N", "N", "B", "B", "B", "B", "B", "B", "N", "N", "N", "N", "N", "N", "B", "B", "B", "B", "B", "B", "N", "N", "N", "N", "N", "N", "B", "B", "B", "B", "B", "B", "N", "N", "N", "N", "N", "N", "B", "B", "B", "Y", "Y", "In", "In", "Y", "Y", "In", "In", "In", "In", "Y", "Y", "In", "In", "Y", "Y"], "cartesian_positions_angstrom": [[0.015, 3.033, -12.378], [2.567, 5.14, -12.05], [2.587, 1.041, -11.523], [0.025, 5.914, -9.878], [0.065, 1.928, -9.533], [2.608, 3.646, -9.327], [5.141, 0.039, -8.491], [2.569, 7.575, -8.199], [1.313, 5.206, -8.177], [3.817, 5.218, -8.174], [0.007, 5.153, -7.327], [2.556, 5.144, -7.238], [5.121, 0.02, -7.099], [5.071, 2.568, -7.191], [2.57, 2.492, -7.116], [5.11, 3.834, -6.378], [2.555, 3.817, -6.347], [5.11, 6.408, -6.319], [5.108, 1.302, -6.324], [2.554, 1.307, -6.289], [2.555, 6.328, -6.284], [1.276, 3.834, -5.436], [1.303, 6.385, -5.425], [3.805, 6.385, -5.424], [1.304, 1.277, -5.4], [3.833, 3.837, -5.434], [3.807, 1.272, -5.399], [1.269, 5.101, -4.515], [1.279, 0.0, -4.512], [1.274, 2.562, -4.516], [3.839, 2.562, -4.518], [3.839, 5.1, -4.518], [3.83, 7.664, -4.511], [2.554, -0.0, -3.61], [2.558, 2.561, -3.612], [2.555, 5.106, -3.618], [5.11, -0.001, -3.612], [5.11, 2.558, -3.61], [5.107, 5.105, -3.614], [2.555, 1.278, -2.71], [2.555, 3.832, -2.71], [2.555, 6.387, -2.71], [5.11, 1.278, -2.71], [5.11, 3.832, -2.71], [5.11, 6.387, -2.71], [3.832, 6.387, -1.807], [3.832, 1.278, -1.807], [3.832, 3.832, -1.807], [1.278, 6.387, -1.807], [1.278, 1.278, -1.807], [1.278, 3.832, -1.807], [3.832, 7.665, -0.903], [3.832, 2.555, -0.903], [3.832, 5.11, -0.903], [1.278, 7.665, -0.903], [1.278, 2.555, -0.903], [1.278, 5.11, -0.903], [0.0, 5.11, 0.0], [0.0, 0.0, 0.0], [0.0, 2.555, 0.0], [2.555, 5.11, 0.0], [2.555, 0.0, 0.0], [2.555, 2.555, 0.0], [0.0, 6.387, 0.903], [0.0, 1.278, 0.903], [0.0, 3.832, 0.903], [2.555, 6.387, 0.903], [2.555, 1.278, 0.903], [2.555, 3.832, 0.903], [1.278, 3.832, 1.807], [1.278, 6.387, 1.807], [1.278, 1.278, 1.807], [3.832, 3.832, 1.807], [3.832, 6.387, 1.807], [3.832, 1.278, 1.807], [1.278, 5.11, 2.71], [1.278, 7.665, 2.71], [1.278, 2.555, 2.71], [3.832, 5.11, 2.71], [3.832, 7.665, 2.71], [3.832, 2.555, 2.71], [2.555, 2.553, 3.61], [2.555, 5.11, 3.61], [2.555, 0.003, 3.613], [0.002, 2.554, 3.612], [0.002, 5.109, 3.611], [0.002, 0.002, 3.615], [2.554, 3.832, 4.511], [5.114, 1.284, 4.52], [5.116, 3.833, 4.514], [5.115, 6.382, 4.513], [2.556, 1.284, 4.517], [2.556, 6.383, 4.508], [3.835, 1.272, 5.418], [1.282, 1.28, 5.418], [1.284, 6.378, 5.412], [3.834, 6.384, 5.413], [3.835, 3.837, 5.412], [1.283, 3.839, 5.426], [3.837, -0.009, 6.292], [1.284, -0.006, 6.298], [3.834, 2.574, 6.316], [3.836, 5.097, 6.322], [1.285, 5.107, 6.346], [1.285, 2.568, 6.34], [0.045, 7.649, 7.207], [2.522, 7.648, 7.212], [5.103, 5.12, 7.242], [5.101, 2.549, 7.224], [2.574, 5.121, 7.249], [2.575, 2.549, 7.232], [5.081, 1.265, 8.084], [5.09, 6.4, 8.107], [2.59, 6.401, 8.116], [2.599, 1.263, 8.091], [5.087, 3.837, 8.217], [2.594, 3.838, 8.222], [3.842, 0.912, 8.761], [3.842, 6.71, 8.86], [3.842, 3.788, 8.956], [1.278, 2.174, 9.616], [1.278, 5.497, 9.688], [3.891, 7.6, 11.065], [3.871, 3.207, 11.178], [3.862, 1.588, 13.719], [3.877, 5.469, 13.318], [6.428, 7.433, 12.854], [6.429, 3.486, 12.924], [3.922, -0.443, 16.112], [3.896, 3.667, 16.127], [1.329, 1.634, 15.871], [1.357, 5.408, 15.731], [1.06, -0.419, 18.382], [1.072, 3.631, 18.49], [3.659, 1.646, 18.554], [3.616, 5.557, 18.93]]}}], "notes_on_the_results": {"notes": ["in cell 2 one or more of the contact's atoms have at least four N neighbours, as in their nitride, which the mixed layer's thickness can miss; the barrier is that of this reacted interface", "the relaxation of cell 2 stopped before it had settled, so those values aren't a fully relaxed interface's", "the search could add or remove atoms at the chemical potentials given, as if from a reservoir, and the interface energy includes what that gained; had the two crystals been their only source, with pure elements left over, the same cells would give 3.10 J/m², or less if those elements reacted in turn"]}, "run_times": ["structure search with the learned potential PET-MAD, 2 runs (88 to 136 atoms): 724 to 944 s each on 16 vCPUs (AMD EPYC).", "r²SCAN relaxation in our DFT code, 2 runs (88 to 136 atoms): 177 to 487 s each on 16 vCPUs (Intel Xeon).", "r²SCAN single point in our DFT code (88 atoms): 198 s on 16 vCPUs (Intel Xeon).", "r²SCAN single point in our DFT code (136 atoms): 152 s on 16 vCPUs (Intel Xeon)."]}